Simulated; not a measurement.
{"formula": "AgInS2", "space_group": "P3m1", "property": "electric field gradients and quadrupole couplings", "method": {"name": "r²SCAN+rVV10", "program": "dft", "known_error": "In our tests on 74 crystals, 83 quadrupole couplings of various elements lay typically 10% from the measured ones, and within 25% four times in five, though small ones can be far off."}, "notes": ["The gradients are for atoms at rest. Vzz is the tensor's principal value of largest size. A coupling is the size of eQVzz/h, for the isotope's tabulated quadrupole moment Q (Stone, IAEA, INDC(NDS)-0833, 2021). A site's number counts its element's sites in the structure's order.", "Spin–orbit coupling is left out, which can move the gradients at and beside In. In our tests it moved some heavy elements' by next to nothing, and Bi's in Bi₂Se₃ by over half.", "The remaining notes are on the crystal's structure and ground state.", "r²SCAN+rVV10 puts Cu's and Ag's filled d levels too high, so such a compound's gap is typically 0.6 to 1.1 eV too narrow, and can close."], "caution": "Some of these results are doubtful; see the notes after them.", "structure": {"cell": {"a": 4.083, "c": 6.771}, "sites": [["Ag", "1a", 0, 0, 0], ["In", "1b", "1/3", "2/3", 0.4651], ["S", "1a", 0, 0, 0.6197], ["S", "1b", "1/3", "2/3", 0.1148]], "relaxed_in": "r²SCAN+rVV10", "starting_structure": "a calculated one from the Materials Project"}, "values": {"sites": {"Ag": {"Vzz_1e21_V_per_m2": 7.0, "asymmetry": 0.0}, "In": {"Vzz_1e21_V_per_m2": -12.6, "asymmetry": 0.0, "Vzz_axis": "along c (towards a neighbouring S)", "isotope": "115In", "quadrupole_coupling_size_MHz": 236, "highest_NQR_line_MHz": 39.3}, "S1": {"Vzz_1e21_V_per_m2": -5.88, "asymmetry": 0.0, "isotope": "33S", "quadrupole_coupling_size_MHz": 9.87, "highest_NQR_line_MHz": 4.93}, "S2": {"Vzz_1e21_V_per_m2": 11.5, "asymmetry": 0.0, "isotope": "33S", "quadrupole_coupling_size_MHz": 19.3, "highest_NQR_line_MHz": 9.67}}}, "ground_state": {"method": "r²SCAN+rVV10", "program": "dft", "energy_above_hull_meV_per_atom": 112, "magnetic_order": "none"}, "notes_on_the_results": {"notes": ["By Löwdin's projections, In's p orbital along the axis of Vzz holds 0.52 electrons, and the two across it 0.48 each on average. These counts move charge from anions to cations, so they compare only between sites with like neighbours, and to about 0.03 electron. In our tests an imbalance of under 0.2 electron followed the gradient poorly.", "At Ag, S1 and S2, a coarser mesh of k-points may change the gradient by up to a quarter, or by 0.04 × 10²¹ V/m² where it is small.", "The remaining notes are on the crystal's structure and ground state.", "The crystal lies 112 meV per atom above another structure of this formula, a measured one (COD 1509402) in space group I-42d."]}, "run_times": {"this_property": ["r²SCAN+rVV10 single point with electric field gradients, 2 runs (4 atoms): 20 s (4,356 k-points) and 32 s (12,393 k-points) on 16 vCPUs.", "r²SCAN+rVV10 single point (4 atoms, 2,560 k-points): 34 s on 4 vCPUs (AMD EPYC).", "Together these used 16 vCPU-minutes."]}}